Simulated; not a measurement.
{"formula": "K4Ac3US8", "space_group": "R-3m", "property": "orbital make-up of the electronic states", "method": {"name": "r²SCAN+rVV10, with Löwdin's projections of the states", "program": "our DFT code", "known_error": "In our tests on 61 crystals, our DFT code and VASP agreed within 0.05 eV on a centre and 1 point on a share nine times in ten, but another choice of orbitals often changes a share by 10 to 60% of itself, and typically moves a centre by 0.1 eV, or by 0.3 for an early metal's d and 0.7 for a metal's p."}, "notes": ["Our DFT code projects the states on free atoms' orbitals, made orthogonal by Löwdin's method, and our own script averages over energy, so counts and shares are approximate.", "A shell's centre is the mean energy of the middle 80% of its filled states, over all its element's atoms, and its marks are the means around their 10% and 90% points. Its count includes its share of the bonds, so a formally empty shell has one too.", "Energies are from the valence-band top, and states are counted down to −12 eV, or −17 for K 3p, Ac 6d, U 6d and S 3p. A shell may have gaps between its marks, so its centre is a mean and needn't be a level. Weight in a distant band can pull a mark far out, and the centre too.", "In reality the 5f states of U are much changed by spin–orbit coupling and by correlation, which are left out, so their figures are only a rough guide.", "The shares of the highest filled and the lowest empty state are means over any states that are degenerate with them. Those within 0.3 eV can differ, since a flatter band nearby can outweigh that state.", "The rest of the states lies in shells that aren't named, such as most elements' outer s, or in no orbital, as between the atoms. Most metals' empty p shells aren't projected on, so their neighbours' counts and shares take in part of that weight.", "The d shells of Ac and U are wide enough to take in part of the neighbours' states, so their weight in the filled states can be too high.", "The f shell of Ac is empty in the free atom, so its count is mixed in from other states, and its weight in the filled states depends much on the projection.", "The remaining notes are on the crystal's structure and ground state.", "A partly filled 5f shell has several states in r²SCAN, and a calculation can end in one that is up to 0.1 eV per atom above the lowest, with another gap and another ranking of the magnetic orders.", "The ground state's moments on uranium are the spins alone, without the orbital moments that spin–orbit coupling brings. The real moments on uranium, and their order, may be quite different, or they may vanish.", "r²SCAN puts the filled 5f levels of uranium too high and the empty ones too low, so the real gap may be much wider than r²SCAN's.", "With spin–orbit coupling a gap in r²SCAN+rVV10 is usually too narrow, so it needn't be nearer the real one than the gap without.", "r²SCAN+rVV10 can choose the wrong magnetic order, or give one to a crystal that really has none."], "caution": "The crystal's structure or ground state is in some doubt; see the notes after the results.", "structure": {"cell": {"a": 8.691, "c": 21.868}, "sites": [["K", "3a", 0, 0, 0], ["K", "9e", 0.5, 0, 0], ["Ac", "9d", 0.5, 0, 0.5], ["U", "3b", 0, 0, 0.5], ["S", "6c", 0, 0, 0.2404], ["S", "18h", 0.1605, 0.8395, 0.5714]], "relaxed_in": "r²SCAN+rVV10", "starting_structure": "a calculated one from the Alexandria database"}, "values": {"filled_shells": {"K 3p": {"electrons_per_atom": 6.0, "centre_eV": -14.85, "lower_mark_eV": -15.2, "upper_mark_eV": -14.7}, "Ac 6d": {"electrons_per_atom": 1.8, "centre_eV": null, "lower_mark_eV": null, "upper_mark_eV": -3.1}, "Ac 5f": {"electrons_per_atom": 0.4, "centre_eV": -3.17, "lower_mark_eV": -4.2, "upper_mark_eV": -2.7}, "U 6d": {"electrons_per_atom": 1.9, "centre_eV": null, "lower_mark_eV": null, "upper_mark_eV": -3.2}, "U 5f": {"electrons_per_atom": 3.1, "centre_eV": -0.33, "lower_mark_eV": -2.5, "upper_mark_eV": -0.1}, "S 3p": {"electrons_per_atom": 4.8, "centre_eV": -3.41, "lower_mark_eV": -4.4, "upper_mark_eV": -2.7}}, "shares_within_0.3_eV_of_the_valence_band_top_percent": {"U 5f": 88, "Ac 6d": 4, "S 3p": 4, "Ac 5f": 1, "the rest": 2}, "shares_within_0.3_eV_of_the_conduction_band_bottom_percent": {"Ac 6d": 53, "U 6d": 19, "S 3p": 9, "U 5f": 2, "Ac 5f": 1, "the rest": 16}, "shares_of_the_highest_filled_state_percent": {"U 5f": 87, "S 3p": 8, "Ac 5f": 2, "Ac 6d": 2, "the rest": 2}, "shares_of_the_lowest_empty_state_percent": {"Ac 6d": 53, "U 6d": 24, "S 3p": 9, "the rest": 15}}, "ground_state": {"method": "r²SCAN+rVV10", "program": "our DFT code", "energy_above_hull_meV_per_atom": 12, "magnetic_order": "antiferromagnetic", "kind_of_order_is_decided_in_this_method": false}, "notes_on_the_results": {"notes": ["Part of Ac 6d lies far down, among the s bands, which pull its lower mark down to −13.3 eV, and can pull its centre too, which comes out at −5.20 eV, so neither is given as a value.", "Part of U 6d lies far down, among the s bands, which pull its lower mark down to −13.4 eV, and can pull its centre too, which comes out at −5.21 eV, so neither is given as a value.", "The highest energy at which K 3p holds most of the states is −14.67 eV, and the next band begins 1.05 eV above that.", "The remaining notes are on the crystal's structure and ground state.", "The magnetic order is undecided, since the lowest states are too close to rank with confidence. The spins lie 8.7 Å or more apart and hardly couple, so they would be paramagnetic at all but the lowest temperatures.", "The gap depends on the order: in r²SCAN+rVV10 and on the same k-points, another state, with a net moment of 3.0 μB per formula unit, has a gap that is 0.09 eV narrower.", "The ground state's band edges weren't searched for again with spin–orbit coupling, so its gap with that may be too wide."]}, "run_times": {"this_property": ["Our DFT code, r²SCAN+rVV10 single point with density of states (32 atoms, 48 k-points, 245-point k-mesh for the density of states, spin-polarised): 8.7 min on 16 vCPUs (Intel Xeon)."]}}